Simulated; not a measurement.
{"material": "amorphous Ti₉₁Si₉ oxide", "family": "optical oxide films and glasses", "design": {"base": "Ti", "second": "Si", "second_percent": 9, "third": null, "third_percent": 0, "fourth": null, "fourth_percent": 0}, "nominal_atomic_percent": {"O": 66.67, "Si": 3.0, "Ti": 30.33}, "method": "One cell of this glass, which learned potentials quenched from the melt and DFT then relaxed. One cell's values scatter about the glass's. Springs kept the hot anions from pairing. So fast a quench leaves more disorder than a real glass has, and the composition may really crystallise or unmix. VASP then calculated the cells in r²SCAN+rVV10 at one k-point, without spin. A cell counts as relaxed if no force is over 0.15 eV/Å. A learned potential proposes how the ions follow a strain or a field, and directions in which it slides are pinned. That can leave one cell's modulus a fifth too high. The moduli are Voigt's averages, an upper bound. Neighbours are counted within 1.32 times the cation's usual distance to its three nearest anions, and their means are over the cations. The mean bond length averages each kind of bond's median. The formation energy is from the elements' crystals and molecules, whose runs had their own cutoff and k-meshes, with no correction. The electrons' responses are plain r²SCAN's. The spectrum is of independent electrons on a finer mesh, with the empty bands raised by HSE06's shift. Tauc's line is fitted where α is 30,000 to 200,000 per cm, and no gap is given where it ends well below the cells' lowest transitions. The index is at 633 nm, from ε∞ in a finite field, with that spectrum's dispersion.", "check_against_measurements": {"summary": "Against measurements on dense films and bulk glasses of oxides and oxynitrides, this method's mean error, and its root-mean-square error in a change, were: density 1% low and 5% (45 cases); Young's modulus 18% low and 21% (29 cases); index 1% high and 3% (34 cases); dielectric constant κ 3% low and 37% (76 cases); Tauc gap 13% low and 23% (31 cases, and 1 with no value). Over amorphous materials of all sorts, they were 1% high and 2% for 50 bond lengths, and 1% high and 13% for 53 coordination numbers. No formation energy or thermal conductivity was compared.", "properties": {"density": {"bar": "met", "least_change_taken_as_resolved": "12%"}, "Young's modulus": {"bar": "missed, with an error in a change of 21% (23% among films), against a bar of 11% and 64% for predicting no change", "least_change_taken_as_resolved": "26%"}, "refractive index": {"bar": "missed, with an error in a change of 4.1% among films, against a bar of 3.5% and 19% for predicting no change", "least_change_taken_as_resolved": "7%"}, "dielectric constant κ": {"bar": "missed, with an error in a change of 37% (45% among films), against a bar of 15% and 90% for predicting no change", "least_change_taken_as_resolved": "57%"}, "Tauc gap": {"bar": "missed, with an error in a change of 23%, against a bar of 9% and 39% for predicting no change", "least_change_taken_as_resolved": "26%"}, "mean bond length": {"bar": "missed, with an error in a change of 2.7% among films, against a bar of 2% and 22% for predicting no change", "least_change_taken_as_resolved": "4%"}, "mean coordination number": {"bar": "missed, with an error in a change of 13% (15% among films), against a bar of 10% and 69% for predicting no change", "least_change_taken_as_resolved": "17%"}}}, "atoms_in_the_cell": {"O": 66, "Si": 3, "Ti": 30}, "density_g_per_cm3": 3.883, "youngs_modulus_gpa": 147.574, "mean_coordination": 5.576, "mean_bond_length_angstrom": 1.911, "formation_energy_ev_per_atom": -3.252, "static_dielectric_constant": 29.629, "refractive_index": 2.385, "tauc_gap_ev": 3.971, "bulk_modulus_gpa": 110.714, "shear_modulus_gpa": 57.744, "electronic_dielectric_constant": 5.342, "hse06_gap_between_levels_at_gamma_ev": 4.027, "failures": [], "structure_from_the_learned_potential": {"cubic_cell_side_angstrom": 10.334, "positions_angstrom": {"O": [[10.178, 0.947, 8.678], [8.774, 6.872, 7.119], [3.127, 8.938, 4.842], [2.232, 0.394, 6.789], [7.017, 5.387, 0.363], [1.858, 10.077, 2.587], [7.575, 2.065, 7.557], [0.257, 4.387, 3.671], [6.132, 2.397, 0.782], [2.689, 2.38, 8.489], [8.763, 2.879, 4.953], [0.67, 8.501, 6.341], [0.405, 8.398, 0.522], [8.564, 4.378, 7.825], [2.868, 3.004, 6.11], [7.335, 9.671, 7.314], [8.117, 3.379, 2.245], [0.996, 2.435, 1.828], [2.025, 8.974, 8.732], [8.401, 2.54, 10.033], [8.79, 1.176, 3.043], [7.184, 0.347, 9.905], [5.748, 7.366, 1.946], [0.612, 3.482, 9.246], [2.097, 6.375, 9.75], [3.51, 6.747, 3.295], [2.359, 6.005, 5.486], [9.667, 6.123, 9.522], [9.384, 8.94, 8.625], [6.075, 3.859, 8.687], [7.898, 8.194, 2.926], [4.644, 5.015, 4.874], [3.681, 7.651, 7.407], [1.133, 7.438, 3.398], [8.376, 8.43, 5.236], [4.513, 6.276, 9.784], [5.184, 1.296, 8.31], [9.049, 6.15, 4.569], [0.755, 1.842, 4.23], [7.497, 8.331, 0.53], [5.516, 2.637, 6.103], [9.392, 0.48, 5.854], [7.036, 5.459, 2.98], [9.903, 9.481, 3.545], [4.533, 9.452, 2.714], [1.682, 5.499, 1.686], [4.685, 10.279, 6.439], [6.001, 5.693, 7.068], [6.529, 0.197, 4.798], [1.877, 0.665, 0.073], [2.99, 7.994, 1.058], [0.269, 2.702, 6.755], [4.73, 5.007, 1.885], [6.893, 0.085, 2.108], [3.815, 1.343, 4.343], [5.633, 3.041, 3.342], [7.347, 4.774, 5.354], [3.167, 3.583, 0.357], [4.836, 9.067, 10.035], [5.956, 7.289, 4.873], [6.745, 7.436, 8.691], [9.65, 0.426, 0.89], [2.669, 3.788, 3.557], [3.358, 4.911, 7.695], [0.651, 5.302, 7.346], [9.41, 6.466, 1.93]], "Si": [[9.982, 1.94, 5.48], [1.219, 3.13, 3.27], [9.549, 5.69, 7.959]], "Ti": [[7.619, 9.02, 9.11], [9.579, 7.582, 3.529], [6.375, 0.706, 6.639], [0.262, 0.543, 2.477], [3.256, 5.321, 0.728], [1.828, 2.454, 10.241], [6.104, 5.827, 9.086], [0.615, 9.857, 9.694], [2.775, 8.545, 2.751], [6.463, 2.075, 9.307], [5.291, 6.251, 3.503], [6.278, 3.9, 1.862], [2.407, 8.948, 6.624], [5.763, 9.079, 1.253], [4.569, 10.121, 4.499], [8.597, 4.335, 3.852], [7.973, 9.916, 3.677], [6.82, 3.824, 6.917], [8.031, 1.435, 1.302], [3.578, 1.573, 7.087], [7.591, 6.748, 1.496], [7.494, 6.624, 5.737], [0.556, 6.624, 0.452], [9.336, 9.105, 6.672], [4.33, 3.17, 4.555], [9.427, 2.532, 8.532], [1.963, 5.797, 3.782], [3.974, 6.011, 6.518], [3.387, 7.932, 9.524], [1.78, 3.837, 7.473]]}}, "structure_relaxed_by_dft": {"cubic_cell_side_angstrom": 10.328, "positions_angstrom": {"O": [[0.158, 1.187, 8.985], [8.797, 6.939, 7.093], [3.142, 8.892, 4.845], [2.19, 0.383, 6.739], [7.003, 5.357, 0.356], [1.819, 10.051, 2.689], [7.606, 2.06, 7.556], [0.218, 4.373, 3.646], [6.128, 2.404, 0.758], [2.642, 2.341, 8.459], [8.746, 2.871, 5.005], [0.696, 8.448, 6.305], [0.408, 8.392, 0.553], [8.582, 4.424, 7.82], [2.883, 3.023, 6.114], [7.286, 9.623, 7.307], [8.096, 3.351, 2.262], [0.936, 2.392, 1.829], [2.046, 8.966, 8.712], [8.409, 2.553, 10.038], [8.757, 1.161, 3.084], [7.197, 0.364, 9.882], [5.722, 7.34, 1.902], [0.618, 3.662, 9.229], [2.1, 6.364, 9.736], [3.497, 6.746, 3.27], [2.395, 5.973, 5.481], [9.669, 6.206, 9.487], [9.423, 9.127, 8.595], [6.091, 3.85, 8.627], [7.852, 8.16, 2.911], [4.647, 5.007, 4.839], [3.693, 7.624, 7.393], [1.115, 7.399, 3.416], [8.333, 8.438, 5.219], [4.522, 6.26, 9.776], [5.192, 1.313, 8.259], [8.996, 6.147, 4.565], [0.737, 1.847, 4.26], [7.488, 8.351, 0.525], [5.557, 2.641, 6.056], [9.439, 0.467, 5.941], [7.01, 5.445, 2.946], [9.851, 9.442, 3.554], [4.517, 9.437, 2.721], [1.689, 5.511, 1.679], [4.663, 10.255, 6.44], [6.006, 5.702, 7.033], [6.51, 0.182, 4.803], [1.997, 0.555, 0.216], [2.975, 8.049, 1.037], [0.272, 2.707, 6.806], [4.693, 4.966, 1.841], [6.871, 0.084, 2.094], [3.79, 1.331, 4.392], [5.614, 3.019, 3.31], [7.31, 4.783, 5.324], [3.019, 3.521, 0.32], [4.867, 9.042, 9.992], [5.936, 7.289, 4.833], [6.812, 7.401, 8.706], [9.62, 0.404, 0.933], [2.639, 3.772, 3.549], [3.374, 4.904, 7.72], [0.658, 5.354, 7.284], [9.39, 6.46, 1.918]], "Si": [[9.98, 1.937, 5.53], [1.187, 3.111, 3.255], [9.56, 5.746, 7.933]], "Ti": [[7.638, 9.049, 9.109], [9.553, 7.564, 3.52], [6.372, 0.691, 6.66], [0.238, 0.547, 2.51], [3.219, 5.239, 0.664], [1.727, 2.301, 10.122], [6.112, 5.817, 9.059], [0.703, 9.847, 9.744], [2.749, 8.53, 2.759], [6.47, 2.083, 9.286], [5.275, 6.242, 3.462], [6.259, 3.907, 1.831], [2.423, 8.921, 6.616], [5.737, 9.069, 1.252], [4.563, 10.101, 4.506], [8.571, 4.313, 3.859], [7.933, 9.871, 3.681], [6.852, 3.788, 6.864], [8.023, 1.437, 1.332], [3.539, 1.551, 7.036], [7.578, 6.746, 1.463], [7.456, 6.643, 5.733], [0.562, 6.619, 0.463], [9.365, 9.05, 6.655], [4.333, 3.16, 4.529], [9.484, 2.666, 8.597], [1.973, 5.775, 3.774], [4.0, 5.994, 6.511], [3.404, 7.911, 9.528], [1.79, 3.9, 7.48]]}}, "run_times": ["melt and quench on the learned potential PET-MAD-S 1.6 (with VASP's single points, to correct its pressure), 6 runs (99 atoms): 3,518 to 5,826 s each on 4 vCPUs (AMD EPYC, Intel Xeon).", "r²SCAN+rVV10 relaxation in VASP, 6 runs (99 atoms): 695 to 7,401 s each on 16 vCPUs (AMD EPYC, Intel Xeon).", "r²SCAN response to a field in VASP, 4 runs (99 atoms): 951 to 2,224 s each on 16 vCPUs (AMD EPYC, Intel Xeon).", "r²SCAN+rVV10 force constants in VASP, 4 runs (99 atoms): 1,464 to 2,707 s each on 16 vCPUs (AMD EPYC, Intel Xeon).", "r²SCAN+rVV10 elastic constants in VASP, 5 runs (99 atoms): 1,475 to 3,162 s each on 16 vCPUs (AMD EPYC, Intel Xeon).", "HSE06 levels in VASP, 4 runs (99 atoms): 191 to 323 s each on 16 vCPUs (AMD EPYC).", "r²SCAN optical spectrum in VASP, 4 runs (99 atoms): 635 to 1,106 s each on 16 vCPUs (AMD EPYC, Intel Xeon).", "r²SCAN+rVV10 elastic constants in VASP, with no result: 1,509 s on 16 vCPUs (AMD EPYC)."]}